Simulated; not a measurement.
{"series": "dissociative adsorption, as the crystal changes (reaction: AlCl₃(g) → AlCl₂* + Cl*; face: (000-1)-2×2 with metal adatoms; cover of the other sites: none; site: an adatom and the nearest rest atom)", "what_changes": "the crystal", "about": "These values are gathered from the members' own records, and the series may have further members that aren't given here. A pair of members is compared in the methods that have both. The methods disagree on it if two put it in opposite orders, each by more than any stated margin, and it's otherwise too close to tell if one is within that margin. Signs are counted likewise. A percentage is null where the mean size is within the margin. Agreement between methods doesn't show that they're right.", "quantities": [{"quantity": "the barrier from the lowest earlier minimum on the surface to the saddle, in eV", "methods_and_checks": ["Plane-wave PAW DFT on slabs in the DFT code, with no zero-point terms. A learned potential proposed the structures, r²SCAN+rVV10 converged them, and any other method is a single point on those. This sort of step missed our check against measurements. Against 3 measured activation energies of hydrides' and HCl's sticking on Si(001) and Ge(001), with zero-point terms added and the lowest of our mechanisms for each, r²SCAN+rVV10 was off by 0.33 eV on average (98% of their mean size), and too low in each. On the same structures the error was 0.26 eV (77%) in HSE06-D3(BJ), 0.21 eV (62%) in rev-vdW-DF2, 0.19 eV (57%) in RPBE. An apparent activation energy of sticking is only a rough measure of the saddle's energy from the gas. RPBE has no dispersion term, so can put a state that dispersion binds, as it does a large adsorbed molecule, far too high. The methods' agreement is therefore also counted without it."], "members": [{"member": "GaN, at an adatom and the nearest rest atom (bare Ga and bare N)", "r²SCAN+rVV10": 0.64, "HSE06-D3(BJ)": 0.6, "rev-vdW-DF2": 0.6, "RPBE": 0.43, "ωB97M-V": 0.57}, {"member": "InN, at an adatom and the nearest rest atom (bare In and bare N)", "note": "Its own record lists a doubt. Its saddle is very loose, or another motion's.", "r²SCAN+rVV10": 0.74, "HSE06-D3(BJ)": 0.66, "rev-vdW-DF2": 0.7, "RPBE": 0.43}], "agreement": {"margin": 0.03, "all methods but RPBE": {"on_each_member's_sign": {"agree": 2, "disagree": 0}, "on_each_pair's_order": {"agree": 1, "disagree": 0}}, "all methods": {"on_each_member's_sign": {"agree": 2, "disagree": 0}, "on_each_pair's_order": {"agree": 0, "disagree": 0, "too_close_to_tell": 1}}, "HSE06-D3(BJ) against r²SCAN+rVV10": {"on_each_member's_sign": {"agree": 2, "disagree": 0}, "on_each_pair's_order": {"agree": 1, "disagree": 0}, "mean_difference": -0.06, "mean_absolute_difference_as_percent_of_the_mean_size": 8.7, "mean_absolute_difference_in_changes_between_members_as_percent_of_their_mean_size": 40.0}, "rev-vdW-DF2 against r²SCAN+rVV10": {"on_each_member's_sign": {"agree": 2, "disagree": 0}, "on_each_pair's_order": {"agree": 1, "disagree": 0}, "mean_difference": -0.04, "mean_absolute_difference_as_percent_of_the_mean_size": 5.8, "mean_absolute_difference_in_changes_between_members_as_percent_of_their_mean_size": 0.0}, "RPBE against r²SCAN+rVV10": {"on_each_member's_sign": {"agree": 2, "disagree": 0}, "on_each_pair's_order": {"agree": 0, "disagree": 0, "too_close_to_tell": 1}, "mean_difference": -0.26, "mean_absolute_difference_as_percent_of_the_mean_size": 37.7, "mean_absolute_difference_in_changes_between_members_as_percent_of_their_mean_size": 100.0}}}, {"quantity": "the largest rise on the whole way from the reactants to the products, any desorption included, in eV", "methods_and_checks": ["Plane-wave PAW DFT on slabs in the DFT code, with no zero-point terms. A learned potential proposed the structures, r²SCAN+rVV10 converged them, and any other method is a single point on those. This sort of step missed our check against measurements. Against 3 measured activation energies of hydrides' and HCl's sticking on Si(001) and Ge(001), with zero-point terms added and the lowest of our mechanisms for each, r²SCAN+rVV10 was off by 0.33 eV on average (98% of their mean size), and too low in each. On the same structures the error was 0.26 eV (77%) in HSE06-D3(BJ), 0.21 eV (62%) in rev-vdW-DF2, 0.19 eV (57%) in RPBE. An apparent activation energy of sticking is only a rough measure of the saddle's energy from the gas. RPBE has no dispersion term, so can put a state that dispersion binds, as it does a large adsorbed molecule, far too high. The methods' agreement is therefore also counted without it."], "members": [{"member": "GaN, at an adatom and the nearest rest atom (bare Ga and bare N)", "r²SCAN+rVV10": 0.64, "HSE06-D3(BJ)": 0.6, "rev-vdW-DF2": 0.6, "RPBE": 0.43, "ωB97M-V": 0.57}, {"member": "InN, at an adatom and the nearest rest atom (bare In and bare N)", "note": "Its own record lists a doubt. Its saddle is very loose, or another motion's.", "r²SCAN+rVV10": 0.74, "HSE06-D3(BJ)": 0.66, "rev-vdW-DF2": 0.7, "RPBE": 0.43}], "agreement": {"margin": 0.03, "all methods but RPBE": {"on_each_member's_sign": {"agree": 2, "disagree": 0}, "on_each_pair's_order": {"agree": 1, "disagree": 0}}, "all methods": {"on_each_member's_sign": {"agree": 2, "disagree": 0}, "on_each_pair's_order": {"agree": 0, "disagree": 0, "too_close_to_tell": 1}}, "HSE06-D3(BJ) against r²SCAN+rVV10": {"on_each_member's_sign": {"agree": 2, "disagree": 0}, "on_each_pair's_order": {"agree": 1, "disagree": 0}, "mean_difference": -0.06, "mean_absolute_difference_as_percent_of_the_mean_size": 8.7, "mean_absolute_difference_in_changes_between_members_as_percent_of_their_mean_size": 40.0}, "rev-vdW-DF2 against r²SCAN+rVV10": {"on_each_member's_sign": {"agree": 2, "disagree": 0}, "on_each_pair's_order": {"agree": 1, "disagree": 0}, "mean_difference": -0.04, "mean_absolute_difference_as_percent_of_the_mean_size": 5.8, "mean_absolute_difference_in_changes_between_members_as_percent_of_their_mean_size": 0.0}, "RPBE against r²SCAN+rVV10": {"on_each_member's_sign": {"agree": 2, "disagree": 0}, "on_each_pair's_order": {"agree": 0, "disagree": 0, "too_close_to_tell": 1}, "mean_difference": -0.26, "mean_absolute_difference_as_percent_of_the_mean_size": 37.7, "mean_absolute_difference_in_changes_between_members_as_percent_of_their_mean_size": 100.0}}}, {"quantity": "the saddle's energy from the gas, in eV", "methods_and_checks": ["Plane-wave PAW DFT on slabs in the DFT code, with no zero-point terms. A learned potential proposed the structures, r²SCAN+rVV10 converged them, and any other method is a single point on those. This sort of step missed our check against measurements. Against 3 measured activation energies of hydrides' and HCl's sticking on Si(001) and Ge(001), with zero-point terms added and the lowest of our mechanisms for each, r²SCAN+rVV10 was off by 0.33 eV on average (98% of their mean size), and too low in each. On the same structures the error was 0.26 eV (77%) in HSE06-D3(BJ), 0.21 eV (62%) in rev-vdW-DF2, 0.19 eV (57%) in RPBE. An apparent activation energy of sticking is only a rough measure of the saddle's energy from the gas. RPBE has no dispersion term, so can put a state that dispersion binds, as it does a large adsorbed molecule, far too high. The methods' agreement is therefore also counted without it."], "members": [{"member": "GaN, at an adatom and the nearest rest atom (bare Ga and bare N)", "r²SCAN+rVV10": -3.84, "HSE06-D3(BJ)": -4.33, "rev-vdW-DF2": -3.39, "RPBE": -2.54, "ωB97M-V": -4.32}, {"member": "InN, at an adatom and the nearest rest atom (bare In and bare N)", "note": "Its own record lists a doubt. Its saddle is very loose, or another motion's.", "r²SCAN+rVV10": -3.68, "HSE06-D3(BJ)": -4.19, "rev-vdW-DF2": -3.12, "RPBE": -2.41}], "agreement": {"margin": 0.03, "all methods but RPBE": {"on_each_member's_sign": {"agree": 2, "disagree": 0}, "on_each_pair's_order": {"agree": 1, "disagree": 0}}, "all methods": {"on_each_member's_sign": {"agree": 2, "disagree": 0}, "on_each_pair's_order": {"agree": 1, "disagree": 0}}, "HSE06-D3(BJ) against r²SCAN+rVV10": {"on_each_member's_sign": {"agree": 2, "disagree": 0}, "on_each_pair's_order": {"agree": 1, "disagree": 0}, "mean_difference": -0.5, "mean_absolute_difference_as_percent_of_the_mean_size": 13.3, "mean_absolute_difference_in_changes_between_members_as_percent_of_their_mean_size": 12.5}, "rev-vdW-DF2 against r²SCAN+rVV10": {"on_each_member's_sign": {"agree": 2, "disagree": 0}, "on_each_pair's_order": {"agree": 1, "disagree": 0}, "mean_difference": 0.505, "mean_absolute_difference_as_percent_of_the_mean_size": 13.4, "mean_absolute_difference_in_changes_between_members_as_percent_of_their_mean_size": 68.8}, "RPBE against r²SCAN+rVV10": {"on_each_member's_sign": {"agree": 2, "disagree": 0}, "on_each_pair's_order": {"agree": 1, "disagree": 0}, "mean_difference": 1.28, "mean_absolute_difference_as_percent_of_the_mean_size": 34.2, "mean_absolute_difference_in_changes_between_members_as_percent_of_their_mean_size": 18.7}}}, {"quantity": "the adsorption energy, in eV", "methods_and_checks": ["Plane-wave PAW DFT on slabs in the DFT code, with no zero-point terms. A learned potential proposed the structures, r²SCAN+rVV10 converged them, and any other method is a single point on those. This sort of step missed our check against measurements. Against 3 measured activation energies of hydrides' and HCl's sticking on Si(001) and Ge(001), with zero-point terms added and the lowest of our mechanisms for each, r²SCAN+rVV10 was off by 0.33 eV on average (98% of their mean size), and too low in each. On the same structures the error was 0.26 eV (77%) in HSE06-D3(BJ), 0.21 eV (62%) in rev-vdW-DF2, 0.19 eV (57%) in RPBE. An apparent activation energy of sticking is only a rough measure of the saddle's energy from the gas. RPBE has no dispersion term, so can put a state that dispersion binds, as it does a large adsorbed molecule, far too high. The methods' agreement is therefore also counted without it."], "members": [{"member": "GaN, at an adatom and the nearest rest atom (bare Ga and bare N)", "r²SCAN+rVV10": -4.48, "HSE06-D3(BJ)": -4.94, "rev-vdW-DF2": -3.99, "RPBE": -2.97, "ωB97M-V": -4.9}, {"member": "InN, at an adatom and the nearest rest atom (bare In and bare N)", "note": "Its own record lists a doubt.", "r²SCAN+rVV10": -4.42, "HSE06-D3(BJ)": -4.84, "rev-vdW-DF2": -3.82, "RPBE": -2.83}], "agreement": {"margin": 0.03, "all methods but RPBE": {"on_each_member's_sign": {"agree": 2, "disagree": 0}, "on_each_pair's_order": {"agree": 1, "disagree": 0}}, "all methods": {"on_each_member's_sign": {"agree": 2, "disagree": 0}, "on_each_pair's_order": {"agree": 1, "disagree": 0}}, "HSE06-D3(BJ) against r²SCAN+rVV10": {"on_each_member's_sign": {"agree": 2, "disagree": 0}, "on_each_pair's_order": {"agree": 1, "disagree": 0}, "mean_difference": -0.44, "mean_absolute_difference_as_percent_of_the_mean_size": 9.9, "mean_absolute_difference_in_changes_between_members_as_percent_of_their_mean_size": 66.7}, "rev-vdW-DF2 against r²SCAN+rVV10": {"on_each_member's_sign": {"agree": 2, "disagree": 0}, "on_each_pair's_order": {"agree": 1, "disagree": 0}, "mean_difference": 0.545, "mean_absolute_difference_as_percent_of_the_mean_size": 12.2, "mean_absolute_difference_in_changes_between_members_as_percent_of_their_mean_size": 183.3}, "RPBE against r²SCAN+rVV10": {"on_each_member's_sign": {"agree": 2, "disagree": 0}, "on_each_pair's_order": {"agree": 1, "disagree": 0}, "mean_difference": 1.55, "mean_absolute_difference_as_percent_of_the_mean_size": 34.8, "mean_absolute_difference_in_changes_between_members_as_percent_of_their_mean_size": 133.3}}}, {"quantity": "the reaction energy, in eV", "methods_and_checks": ["Plane-wave PAW DFT on slabs in the DFT code, with no zero-point terms. A learned potential proposed the structures, r²SCAN+rVV10 converged them, and any other method is a single point on those. This sort of step missed our check against measurements. Against 3 measured activation energies of hydrides' and HCl's sticking on Si(001) and Ge(001), with zero-point terms added and the lowest of our mechanisms for each, r²SCAN+rVV10 was off by 0.33 eV on average (98% of their mean size), and too low in each. On the same structures the error was 0.26 eV (77%) in HSE06-D3(BJ), 0.21 eV (62%) in rev-vdW-DF2, 0.19 eV (57%) in RPBE. An apparent activation energy of sticking is only a rough measure of the saddle's energy from the gas. RPBE has no dispersion term, so can put a state that dispersion binds, as it does a large adsorbed molecule, far too high. The methods' agreement is therefore also counted without it."], "members": [{"member": "GaN, at an adatom and the nearest rest atom (bare Ga and bare N)", "r²SCAN+rVV10": -4.89, "HSE06-D3(BJ)": -5.54, "rev-vdW-DF2": -4.31, "RPBE": -3.59, "ωB97M-V": -5.5}, {"member": "InN, at an adatom and the nearest rest atom (bare In and bare N)", "note": "Its own record lists a doubt.", "r²SCAN+rVV10": -4.41, "HSE06-D3(BJ)": -5.01, "rev-vdW-DF2": -3.77, "RPBE": -3.08}], "agreement": {"margin": 0.03, "all methods but RPBE": {"on_each_member's_sign": {"agree": 2, "disagree": 0}, "on_each_pair's_order": {"agree": 1, "disagree": 0}}, "all methods": {"on_each_member's_sign": {"agree": 2, "disagree": 0}, "on_each_pair's_order": {"agree": 1, "disagree": 0}}, "HSE06-D3(BJ) against r²SCAN+rVV10": {"on_each_member's_sign": {"agree": 2, "disagree": 0}, "on_each_pair's_order": {"agree": 1, "disagree": 0}, "mean_difference": -0.625, "mean_absolute_difference_as_percent_of_the_mean_size": 13.4, "mean_absolute_difference_in_changes_between_members_as_percent_of_their_mean_size": 10.4}, "rev-vdW-DF2 against r²SCAN+rVV10": {"on_each_member's_sign": {"agree": 2, "disagree": 0}, "on_each_pair's_order": {"agree": 1, "disagree": 0}, "mean_difference": 0.61, "mean_absolute_difference_as_percent_of_the_mean_size": 13.1, "mean_absolute_difference_in_changes_between_members_as_percent_of_their_mean_size": 12.5}, "RPBE against r²SCAN+rVV10": {"on_each_member's_sign": {"agree": 2, "disagree": 0}, "on_each_pair's_order": {"agree": 1, "disagree": 0}, "mean_difference": 1.31, "mean_absolute_difference_as_percent_of_the_mean_size": 28.3, "mean_absolute_difference_in_changes_between_members_as_percent_of_their_mean_size": 6.3}}}]}